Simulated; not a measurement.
{"formula": "Ta2BS", "space_group": "P6_3/mmc", "property": "orbital make-up of the electronic states", "method": {"name": "r²SCAN, with Löwdin's projections of the states", "program": "our DFT code", "known_error": "In our tests on 61 crystals, our DFT code and VASP agreed within 0.05 eV on a centre and 1 point on a share nine times in ten, but another choice of orbitals often changes a share by 10 to 60% of itself, and typically moves a centre by 0.1 eV, or by 0.3 for an early metal's d and 0.7 for a metal's p."}, "notes": ["Our DFT code projects the states on free atoms' orbitals, made orthogonal by Löwdin's method, and our own script averages over energy, so counts and shares are approximate.", "A shell's centre is the mean energy of the middle 80% of its filled states, over all its element's atoms, and its marks are the means around their 10% and 90% points. Its count includes its share of the bonds, so a formally empty shell has one too.", "Energies are from the Fermi level, and states are counted down to −17 eV. A shell may have gaps between its marks, so its centre is a mean and needn't be a level. Weight in a distant band can pull a mark far out, and the centre too.", "Densities of states are of both spins, and are converged to about 5%, except beside narrow peaks and in dips. Those at the Fermi level are averaged over about 0.1 eV, so beside a steep edge they take in its tail.", "The rest of the states lies in shells that aren't named, such as most elements' outer s, or in no orbital, as between the atoms. Most metals' empty p shells aren't projected on, so their neighbours' counts and shares take in part of that weight.", "These states are calculated without spin–orbit coupling, which would split Ta 5d."], "values": {"filled_shells": {"Ta 5d": {"electrons_per_atom": 3.9, "centre_eV": -4.04, "lower_mark_eV": -8.5, "upper_mark_eV": -1.0}, "B 2p": {"electrons_per_atom": 2.6, "centre_eV": -3.95, "lower_mark_eV": -6.4, "upper_mark_eV": -2.5}, "S 3p": {"electrons_per_atom": 4.5, "centre_eV": -6.13, "lower_mark_eV": -8.1, "upper_mark_eV": -3.6}}, "states_at_the_fermi_level_per_eV_per_atom": 0.28, "mean_states_per_eV_per_atom_in_ranges_from_the_fermi_level": {"−1.5 to 0 eV": 0.23, "−0.3 to 0 eV": 0.27, "0 to 0.3 eV": 0.3, "0 to 1.5 eV": 0.45}, "shares_at_the_fermi_level_percent": {"Ta 5d": 79, "S 3p": 8, "B 2p": 7, "the rest": 6}, "states_at_the_fermi_level_per_eV_per_atom_of_its_element": {"Ta 5d": 0.44, "B 2p": 0.074, "S 3p": 0.094}}, "structure": {"cell": {"a": 3.358, "c": 11.492}, "sites": [["Ta", "4f", "1/3", "2/3", 0.5986], ["B", "2a", 0, 0, 0], ["S", "2c", "1/3", "2/3", 0.25]], "relaxed_in": "r²SCAN", "starting_structure": "a calculated one from the Open Quantum Materials Database"}, "ground_state": {"method": "r²SCAN", "program": "our DFT code", "energy_above_hull_meV_per_atom": 20, "magnetic_order": "none"}, "notes_on_the_results": {"notes": ["Within 1.5 eV of the Fermi level the density of states, per eV and atom and averaged over about 0.1 eV, is highest (0.73) at the upper end of that range. Within 1.5 eV of the Fermi level it is lowest (0.14) at −1.15 eV."]}, "run_times": {"this_property": ["Our DFT code, r²SCAN single point with density of states (8 atoms, 432 k-points, 3,174-point k-mesh for the density of states): 27 s on 4 vCPUs (AMD EPYC)."]}}